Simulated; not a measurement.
{"formula": "Ac4RhO7", "space_group": "C2/m", "property": "band gap", "method": {"name": "HSE06, without phonons or spin–orbit coupling", "program": "dft", "known_error": "In our one test on a magnet of a 4d or 5d metal HSE06's gap was about 2 eV wider than the measured one, and in 44 magnetic insulators of 3d metals it missed by 0.7 eV on average."}, "notes": ["The least direct gap is taken within one spin.", "HSE06 with spin–orbit coupling isn't set up here for magnets.", "Spin–orbit coupling, which is left out, may change this gap.", "An atomic sphere holds only a third to three quarters of a 4d or 5d ion's spin.", "Coordinates of k are in the reciprocal axes of the conventional cell.", "The remaining notes are on the crystal's structure and ground state.", "Without a U, r²SCAN can turn an insulating oxide or halide with moments into a metal.", "The magnetic orders were compared without spin–orbit coupling, which is strong on Rh, and can change which is lowest.", "r²SCAN can give a metal moments that are too large, or that the real one lacks, and can choose the wrong order."], "caution": "Some of these results are doubtful; see the notes after them.", "structure": {"cell": {"a": 14.067, "b": 4.069, "c": 9.717, "beta": 132.85}, "sites": [["Rh", "2a", 0, 0, 0], ["Ac", "4i", 0.2531, 0, 0.8441], ["Ac", "4i", 0.4171, 0, 0.6179], ["O", "2b", 0, 0.5, 0], ["O", "4i", 0.0869, 0, 0.8954], ["O", "4i", 0.2068, 0, 0.5591], ["O", "4i", 0.3719, 0, 0.3073]], "relaxed_in": "r²SCAN", "starting_structure": "a guess, made by putting other elements into another crystal's structure, and relaxing or resizing it with learned potentials"}, "values": {"band_gap_eV": 0.97, "gap_type": "indirect", "valence_top_at": "zone-boundary point k = (0.5, 0.5, −0.5)", "conduction_bottom_at": "Γ", "least_direct_gap_eV": 1.45, "least_direct_gap_at": "Γ", "band_gap_with_spin_orbit_eV": null, "sizes_of_the_largest_moments_within_atomic_spheres_μB": {"Rh": 0.66}}, "ground_state": {"method": "r²SCAN", "program": "dft", "energy_above_hull_meV_per_atom": 29, "band_gap_eV": 0.0, "band_gap_with_spin_orbit_eV": 0.0, "magnetic_order": "ferromagnetic", "kind_of_order_is_decided_in_this_method": false}, "notes_on_the_results": {"notes": ["Both edges belong to the minority spin.", "HSE06 can hold up moments and open a false gap in a compound of a 4d or 5d metal that is really a metal, as many ruthenates and molybdates are.", "The structure was relaxed as a metal's, since r²SCAN leaves it no gap.", "The remaining notes are on the crystal's structure and ground state.", "The magnetic order is undecided, since the lowest states are too close to rank with confidence."]}, "run_times": {"this_property": ["HSE06 single point with band energies, 3 runs (12 atoms, 81 k-points, spin-polarised): from 48 s to 79 s (both of those: bands at 10 k-points) on 32 vCPUs, summing to 3.0 min.", "PBEsol+U single point, 4 runs (12 atoms, 24 k-points, spin-polarised): 9 to 25 s each on 4 vCPUs, summing to 62 s.", "PBEsol+U search for the lowest filling of the orbitals (12 atoms, 24 k-points, spin-polarised, light settings): 13 s on 4 vCPUs (AMD EPYC).", "Together these used 1.7 vCPU-hours."]}}